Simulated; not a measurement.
{"formula": "CdSnAs2", "space_group": "I-42d", "property": "sound speeds, the Debye temperature, and rough estimates of the thermal conductivity", "method": {"name": "Christoffel's equation for sound, starting from the crystal as relaxed in optB86b-vdW", "program": "VASP 6.6.1", "run_in": "optB86b-vdW", "by_quantity": ["Debye temperature, longitudinal speed of sound, transverse speed of sound: optB86b-vdW, from the elastic constants"], "in_general": "The elastic constants, from strained cells in the ground state's own method, give the speeds and the Debye temperature. Cahill's model gives the conductivity of a glass, and Slack's formula a rough one for the crystal, with no scattering calculated and the anharmonicity guessed from Poisson's ratio. In our test on 51 measured crystals, with r²SCAN's elastic constants, Slack's was typically off by a factor of 2.6, either way. The ground state's own program gives the stresses. Our own scripts fit the elastic constants to them, and apply the published formulas."}, "values": {"longitudinal_sound_speed_of_a_polycrystal_in_km/s": 3.83, "shear_sound_speed_of_a_polycrystal_in_km/s": 2.02, "Debye_mean_of_the_sound_speeds_in_km/s": 2.23, "highest_sound_speed_in_any_direction_in_km/s": 4.08, "lowest_sound_speed_in_any_direction_in_km/s": 1.59, "acoustic_impedance_of_a_polycrystal_in_MRayl": 21.2, "Debye_temperature_from_the_elastic_constants_in_K": 218, "least_lattice_thermal_conductivity_at_300_K_by_Cahill's_model_in_W/(m_K)": 0.45, "lattice_thermal_conductivity_at_300_K_by_Slack's_formula_in_W/(m_K)": 2.3}, "structure": {"cell": {"a": 6.155, "c": 12.07}, "sites": [["Cd", "4a", 0, 0, 0], ["Sn", "4b", 0, 0, 0.5], ["As", "8d", 0.2518, 0.25, 0.125]], "relaxed_in": "optB86b-vdW", "starting_structure": "a calculated one from the Materials Project"}, "notes_on_the_results": {"notes": ["Sound, from the elastic constants by VASP's optB86b-vdW: in a polycrystal 3.83 km/s lengthwise and 2.02 in shear, from a bulk modulus of 51.2 GPa, a shear modulus of 22.6 GPa and a density of 5.53 g/cm³. Its acoustic impedance is 21.2 MRayl.", "The three waves' speeds in km/s are 3.57, 2.37 and 2.35 along a; 3.53, 2.37 and 2.37 along c. Over all directions they range from 1.59 to 4.08.", "Debye temperature: 218 K, from a mean speed of 2.23 km/s, which is over the single crystal's directions and weights the slowest waves most.", "Cahill's model gives 0.45 W/(m K) at 300 K for the conductivity that its lattice would have as a glass, which is roughly the least that it could have.", "Slack's formula gives 2.3 W/(m K) at 300 K, for 8 atoms in the primitive cell and a Grüneisen parameter of 1.82, which is only guessed from Poisson's ratio, 0.31. No scattering of phonons was calculated."]}, "run_times": {"this_calculation": ["The learned potential PET-OMat, finite-difference Hessian to precondition DFT's relaxation, 4 runs (8 atoms): 8 to 9 s each on 4 vCPUs (AMD EPYC), summing to 35 s.", "VASP, optB86b-vdW relaxation in a fixed cell for the elastic constants, 4 runs (8 atoms, 11×11×11 k-mesh): from 10 min (2 steps) to 50 min (3 steps) on 16 vCPUs, summing to 1.8 h.", "Together these used 29 vCPU-hours."]}}